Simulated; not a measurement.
{"title": "Diffusion of Mo through Ti, by vacancies", "series": ["Guests in Ti, on the host's site", "Mo in elemental metals, on the host's site"], "method": "Plane-wave PAW DFT in our DFT code, in a neutral periodic cell of the ideal crystal, of fixed size, at 0 K, with no zero-point energy or spin–orbit coupling. The learned potential PET-OMat-S 1.0 proposed starting structures, and gives none of the values. r²SCAN relaxed them with quicker settings: a 2×2×2 k-mesh, a smearing of 0.2 eV, coarser grids, larger cores for a host's late metals, and plane waves that fade out around 390 eV. r²SCAN's energies are single points at those structures, on a 6×6×5 mesh (interpolated from a coarser one) with that cutoff at 450 eV and a search for lower electronic and magnetic states, and are extrapolated from a smearing of 0.1 eV to none. PBEsol, RPBE and optB86b-vdW gave single points on the coarse mesh, with spin only where r²SCAN has moments and with those structures stretched to each one's own lattice, and take r²SCAN's correction for the mesh.", "search": "The potential found 8 forms and tried 46 paths between them. r²SCAN then made 11 relaxations, screened the saddles that could matter by single points, and made 6 climbing-image elastic bands, from bent starts. No saddle's vibrations were calculated. The search allows one vacancy, within 5.2 Å of the guest, and at most one host atom on a wrong site, so it leaves out clusters of vacancies. This is diffusion through the perfect lattice, while in a real film grain boundaries are often much faster.", "definitions": "The migration barrier is the highest saddle of the lowest path found on which the guest can travel without end, over the defect's lowest form. The pair has to travel as a whole, so the vacancy must also get round the guest, or leave it and come back. A binding energy is positive where the two attract. The activation energies are the highest saddle over the lone guest on its site, with and without the cost of making the vacancy, and hold at low temperature while few guests are paired. But where a vacancy costs less than the binding energy, most guests on these sites are paired in equilibrium, so the one with equilibrium vacancies counts from the pair, and equals the migration barrier. Clusters aren't allowed for. A guest that prefers another sort of site has to pay that difference too. A removed host atom joins the host. A relaxation volume is by how much the defect would swell the crystal at a fixed shape (which the bulk modulus also assumes), and directions are on the conventional cell's three axes.", "known_errors": "Against measurements, the main method's activation energies were 7% off on average (0.23 eV, and at worst 32% too low, for Pt in Pt) for self-diffusion in 9 metals, and 6% off on average (0.22 eV, and at worst 17% too high, for Al in Zr) for 14 solutes in Ni, W, Ti and Zr. Differences between guests in one host were off by 0.28 eV, which is 74% of their mean size, and 10 of the 11 over 0.3 eV had the right sign. That misses our mark for the differences. The barrier wasn't checked apart from the other terms. In tests, a final mesh 1.6 times as dense moved 9 barriers by 0.01 eV on average (0.4% of their size, and 0.03 eV at most), and 21 vacancies' formation energies by 0.03 eV on average (1.4% of their size, and 0.13 eV at most). Cells of twice the size moved 14 barriers by 0.09 eV on average (3.0% of their size, and 0.39 eV at most), and 12 vacancies' formation energies by 0.07 eV on average (2.3% of their size, and 0.29 eV at most). VASP in our DFT code's place moved 7 barriers by 0.01 eV on average (0.3% of their size, and 0.02 eV at most), and 4 vacancies' formation energies by 0.01 eV on average (0.3% of their size, and 0.02 eV at most). The search can miss a lower path or form. Of 53 routes that a test searched again, twice as hard and with other potentials, 4 ended with a saddle or a resting form over 0.1 eV lower, and 2 with one that much higher, by up to 23% of the barrier. Binding energies are less sure in proportion. The denser mesh moved 7 of them by 0.03 eV on average (9% of their size, and 0.06 eV at most), and the larger cells moved 10 by 0.04 eV (10%, and 0.14 eV at most).", "doubts": ["Some of these results are doubtful; see the notes after them."], "host": {"name": "Ti", "structure": "hexagonal close-packed", "space_group": "P6_3/mmc (194)", "r²SCAN lattice constants, Å": [2.936, 2.936, 4.639], "r²SCAN bulk modulus, GPa": 117, "supercell": "96 sites, at least 11.74 Å from their images"}, "values": {"migration barrier, eV": {"r²SCAN": 0.39, "PBEsol": 0.36, "RPBE": 0.39, "optB86b-vdW": 0.35}, "vacancy's formation energy, eV": {"r²SCAN": 2.34, "PBEsol": 2.22, "RPBE": 2.08, "optB86b-vdW": 2.18}, "activation energy with equilibrium vacancies, eV": {"r²SCAN": 2.58, "PBEsol": 2.45, "RPBE": 2.35, "optB86b-vdW": 2.4}, "binding energy of the lowest pair, eV": {"r²SCAN": 0.15, "PBEsol": 0.13, "RPBE": 0.12, "optB86b-vdW": 0.13}, "activation energy at a fixed concentration of vacancies, eV": {"r²SCAN": 0.24, "PBEsol": 0.23, "RPBE": 0.26, "optB86b-vdW": 0.22}, "r²SCAN binding energy of a pair 5.05 Å apart, partly with the quicker settings, eV": -0.01, "the path's highest hop that moves the guest": {"in which": "the guest moves 1.64 Å", "its top over the lowest pair, eV": {"r²SCAN": 0.39, "PBEsol": 0.38, "RPBE": 0.39, "optB86b-vdW": 0.37}}, "directions": "That barrier is for travel in all three dimensions.", "agreement": "r²SCAN, PBEsol, RPBE and optB86b-vdW put the migration barrier from 0.35 to 0.39 eV, a spread of 10% of r²SCAN's value."}, "rates": {"about": "Each is log₁₀ of a rate in s⁻¹, as ν exp(−E/kT) with that functional's energy. ν is 2.8 THz, the frequency in a sine-shaped well of the limiting hop's r²SCAN height, length and mass. That leaves out the entropy and the number of equivalent hops, which can add two or more decades, and an error of 0.1 eV is 0.75 decades at 400 °C.", "one pair's passages over the highest saddle": {"100 °C": {"r²SCAN": 7.1, "PBEsol": 7.6, "RPBE": 7.2, "optB86b-vdW": 7.7}, "400 °C": {"r²SCAN": 9.5, "PBEsol": 9.8, "RPBE": 9.5, "optB86b-vdW": 9.8}, "800 °C": {"r²SCAN": 10.6, "PBEsol": 10.8, "RPBE": 10.6, "optB86b-vdW": 10.8}}, "one guest atom's, with equilibrium vacancies": {"100 °C": {"r²SCAN": -22.4, "PBEsol": -20.6, "RPBE": -19.3, "optB86b-vdW": -20.0}, "400 °C": {"r²SCAN": -6.9, "PBEsol": -5.9, "RPBE": -5.1, "optB86b-vdW": -5.5}, "800 °C": {"r²SCAN": 0.3, "PBEsol": 1.0, "RPBE": 1.4, "optB86b-vdW": 1.2}}}, "the lowest form, in r²SCAN": {"form": "The guest is on a site of Ti, 0.28 Å from its centre. Empty site: Ti (2.9 Å from the guest).", "guest's nearest atoms' distances, Å": {"Ti": [2.72, 2.73, 2.73, 2.73, 2.8, 2.8, 2.92, 2.94, 3.03, 3.03, 3.13]}, "guest's moment, μB": 0.0, "relaxation volume, Å³": -9.4, "atoms around the guest (x y z from it, Å)": "Ti 1.47 -0.50 -2.24; Ti 1.47 -0.50 2.24; Ti 1.55 -2.25 0.00; Ti -1.52 -2.27 0.00; Ti -1.48 -0.54 2.32; Ti -1.48 -0.54 -2.32; Ti -2.90 0.31 0.00; Ti 1.39 2.59 0.00; Ti -0.03 1.92 2.34; Ti -0.03 1.92 -2.34; Ti -1.48 2.76 0.00"}, "the highest saddle, in r²SCAN": {"on a hop in which": "the guest moves 1.64 Å", "guest's nearest atoms' distances, Å": {"Ti": [2.58, 2.58, 2.66, 2.67, 3.05, 3.05, 3.28, 3.31, 3.32]}, "guest's moment, μB": 0.0, "relaxation volume, Å³": -10.7, "atoms around the guest (x y z from it, Å)": "Ti -1.88 -0.68 1.62; Ti -0.35 1.97 1.62; Ti 1.07 -2.32 -0.74; Ti 2.55 0.23 -0.74; Ti -1.78 -2.36 -0.74; Ti 1.16 2.72 -0.74; Ti 1.12 -0.64 -3.02; Ti -3.23 0.24 -0.72; Ti -1.82 2.68 -0.72; Ti -1.74 -0.62 -2.94; Ti -0.33 1.82 -2.94"}, "path": {"about": "Energies here are r²SCAN's with the quicker settings, over form A, which is the lowest with the final ones. These hops can be repeated without end, and each round advances the guest by 2.32 Å along [0 0 1] on average.", "forms": {"A": {"energy, eV": 0.0, "form": "The guest is on a site of Ti, 0.28 Å from its centre. Empty site: Ti (2.9 Å from the guest)."}, "B": {"energy, eV": 0.0, "form": "The guest is on a site of Ti, 0.36 Å from its centre. Empty site: Ti (3.1 Å from the guest)."}, "C": {"energy, eV": 0.34, "form": "The guest lies off the sites, 1.43 Å from the nearest. Empty sites: Ti (1.4 Å from the guest), Ti (1.4 Å from the guest)."}}, "hops": [{"from": "A", "to": "B", "in which": "an atom of Ti moves 2.62 Å", "top, eV": 0.32}, {"from": "B", "to": "C", "in which": "the guest moves 1.64 Å", "top, eV": 0.41}, {"from": "C", "to": "B", "in which": "the guest moves 1.64 Å", "top, eV": 0.41}, {"from": "B", "to": "A", "in which": "an atom of Ti moves 2.62 Å", "top, eV": 0.32}]}, "notes_on_the_results": {"doubts": ["The search stopped with hops still untried that might give a lower path."]}, "run_times": ["r²SCAN relaxation of the perfect supercell, in our DFT code (96 atoms): 96 s on 16 vCPUs (AMD EPYC).", "r²SCAN single points at the full cutoff, on the fine mesh with a search for lower electronic states, and on the coarse mesh, in our DFT code, 8 runs (95 to 96 atoms): 703 to 3,286 s each on 16 vCPUs (AMD EPYC, Intel Xeon).", "single points in PBEsol, RPBE, optB86b-vdW, in our DFT code, 4 runs (95 to 96 atoms): 150 to 2,647 s each on 8 vCPUs (AMD EPYC, Intel Xeon).", "relaxations of a reference crystal or molecule in each functional, in our DFT code, 4 runs (1 to 2 atoms): 5 to 13 s each on 8 vCPUs (AMD EPYC).", "a search for forms and paths with the learned potential PET-OMat-S 1.0, which only proposes structures (95 atoms): 285 s on 8 vCPUs (AMD EPYC).", "a stretch of the search for the lowest path, which is many r²SCAN relaxations and elastic bands, in our DFT code, 6 runs (95 atoms): 1,475 to 6,167 s each on 16 vCPUs (AMD EPYC, Intel Xeon).", "r²SCAN single points at the full cutoff, on the fine mesh with a search for lower electronic states, and on the coarse mesh, in our DFT code (95 atoms): 1,254 s on 32 vCPUs (AMD EPYC).", "a search for single sites' forms with the learned potential PET-OMat-S 1.0, which only proposes structures, 2 runs (95 to 96 atoms): 104 to 112 s each on 4 vCPUs (AMD EPYC).", "r²SCAN relaxations of one site, in our DFT code, 2 runs (95 to 96 atoms): 255 to 476 s each on 8 vCPUs (AMD EPYC)."]}